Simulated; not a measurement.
{"material": "amorphous Zr₀.₉Dy₀.₁O₁.₉₅ on 4H-SiC", "family": "amorphous insulators on GaN and silicon carbide", "design": {"channel": "4H-SiC", "host": "Zr", "guest": "Dy", "share": 0.1, "nitrogen": 0}, "what": "one cell of amorphous Zr₀.₉Dy₀.₁O₁.₉₅", "formula": "Dy4Zr31O68", "method": "Quenched from the melt with the learned potential PET-MAD, which also gave the vibrations, and relaxed with its cell in r²SCAN (our DFT code). The gap with vibrations is from one snapshot, so its difference from the gap at rest is noisy. A gap is at Γ. It passes over one filled level for every 20 anions, and up to as many empty ones that are spread over fewer than ten atoms. The optical permittivity is from r²SCAN in VASP.", "check_against_measurements": {"summary": "Barriers for holes were compared with 18 photoemission values from three groups, mostly of simple oxides on GaN. A change of insulator within one group's values was 0.63 eV off, against 1.03 eV for predicting no change, but among the metal oxides alone it was hardly better than predicting no change. Barriers for electrons failed the same check (1.6 eV off, no better than no change), and oxynitrides, the interface's own dipole and the other properties are unchecked.", "properties": {"barrier for holes": {"bar": "missed, with an error in a change of 0.63 eV, where 0.5 was allowed and predicting no change gives 1.03", "least_change_taken_as_resolved": "0.65 eV"}}, "failed": {"barrier for electrons": "an error in a change of 1.63 eV, against a bar of 0.50 and 1.60 for predicting no change"}}, "known_limit": "Against 12 measured cases on GaN and SiC, ten of this method's conduction edges were within about 0.8 eV, as often high as low. MgO's was about 3 eV too low, and that of an oxide of Al and Ti 1.5 eV too high. So a change in the barrier for electrons between insulators was no better than predicting none. Where our DFT code holds a lanthanide's 4f shell in the core, it uses pslibrary's PAW files with an added f projector. That projector was set by agreement with VASP, so a repeat in VASP isn't wholly independent.", "caveats": ["The learned potential treated Dy as Y. DFT has Dy with its 4f shell in the core, so the edges leave out any 4f levels.", "By our own rule, a cell is partly crystallised if its cations' strongest Bragg peak is over half a perfect crystal's. Glassy ones have 0.15 to 0.4 of it, and some lie between.", "The hybrid's gaps of these glasses can miss those of real films by about 2 eV either way. Silica's is 9.9 eV against a measured 8.9 (Afanas'ev and Stesmans, 2000), and MgO's barriers on GaN are 2.3 eV for holes and 0.1 for electrons, against a measured 1.2 and 2.8 (Supardan and colleagues, 2019)."], "quench_ps": 13.8, "partly_crystallised": false, "density_g_cm3": 5.453, "optical_permittivity_zz": 4.325, "gap_ev": {"r2scan": 4.082, "hse06": 5.132, "dielectric_dependent_pbe0": 5.718, "dielectric_dependent_pbe0_with_vibrations": 5.356}, "cations": {"Dy": {"anions_around": 7.25, "median_bond_angstrom": 2.311}, "Zr": {"anions_around": 6.161, "median_bond_angstrom": 2.123}}, "largest_force_left_ev_angstrom": 0.058, "structure_from_learned_potential": {"lattice_angstrom": [[11.187, 0.0, 0.0], [0.0, 11.187, 0.0], [0.0, 0.0, 11.187]], "sites_fractional": [["O", 0.8779, 0.224, 0.8298], ["Zr", 0.7062, 0.3683, 0.204], ["Zr", 0.1191, 0.9979, 0.1636], ["O", 0.8302, 0.7309, 0.6321], ["Zr", 0.6042, 0.0578, 0.0427], ["O", 0.413, 0.1835, 0.7444], ["O", 0.1719, 0.808, 0.7302], ["Zr", 0.9696, 0.8569, 0.9689], ["O", 0.3798, 0.3627, 0.0366], ["O", 0.484, 0.8439, 0.3577], ["Zr", 0.7987, 0.3866, 0.7632], ["O", 0.4568, 0.1803, 0.302], ["O", 0.1539, 0.9103, 0.99], ["O", 0.9282, 0.5093, 0.7462], ["Zr", 0.3525, 0.2283, 0.1618], ["Zr", 0.448, 0.8087, 0.5664], ["O", 0.3459, 0.9606, 0.4796], ["O", 0.5646, 0.8807, 0.0065], ["Zr", 0.2853, 0.836, 0.3555], ["O", 0.8523, 0.8545, 0.3655], ["O", 0.1479, 0.5575, 0.8219], ["Zr", 0.7427, 0.8093, 0.5087], ["O", 0.4454, 0.1462, 0.0248], ["O", 0.2488, 0.2539, 0.4873], ["O", 0.3622, 0.6931, 0.2265], ["O", 0.6163, 0.3705, 0.8128], ["O", 0.9628, 0.8698, 0.1479], ["O", 0.7864, 0.0199, 0.9912], ["O", 0.1073, 0.4788, 0.5628], ["O", 0.5662, 0.9839, 0.2055], ["Zr", 0.5388, 0.7999, 0.8483], ["Zr", 0.7887, 0.0582, 0.8055], ["Zr", 0.7804, 0.217, 0.4961], ["O", 0.6108, 0.1315, 0.8633], ["O", 0.6892, 0.1921, 0.1356], ["O", 0.7843, 0.6354, 0.4137], ["O", 0.5211, 0.6483, 0.0637], ["Zr", 0.263, 0.901, 0.8372], ["O", 0.0093, 0.6262, 0.2601], ["Zr", 0.9896, 0.4588, 0.1979], ["O", 0.0421, 0.375, 0.341], ["O", 0.7128, 0.3538, 0.3911], ["O", 0.0825, 0.7054, 0.0119], ["O", 0.5859, 0.692, 0.5313], ["O", 0.9555, 0.9825, 0.8136], ["Zr", 0.9707, 0.9896, 0.4261], ["Dy", 0.2047, 0.6264, 0.6423], ["O", 0.1221, 0.9177, 0.3358], ["O", 0.1722, 0.2773, 0.9194], ["Zr", 0.2472, 0.7389, 0.0702], ["Zr", 0.408, 0.3077, 0.4367], ["O", 0.5671, 0.4991, 0.2879], ["Zr", 0.6382, 0.5284, 0.4508], ["Zr", 0.0649, 0.1675, 0.8398], ["O", 0.8573, 0.9478, 0.5753], ["Zr", 0.5392, 0.0321, 0.3842], ["O", 0.2827, 0.8941, 0.1772], ["O", 0.7074, 0.0895, 0.3921], ["Zr", 0.5451, 0.0751, 0.6862], ["Zr", 0.2302, 0.4439, 0.9288], ["O", 0.9547, 0.7494, 0.8251], ["O", 0.3801, 0.4303, 0.8133], ["O", 0.0947, 0.2161, 0.6689], ["O", 0.7072, 0.4851, 0.6217], ["Zr", 0.5253, 0.8001, 0.1792], ["Zr", 0.8687, 0.7278, 0.2301], ["O", 0.2027, 0.1511, 0.1869], ["O", 0.0567, 0.4632, 0.0295], ["Dy", 0.2438, 0.0931, 0.6068], ["O", 0.6309, 0.6501, 0.8536], ["Zr", 0.0655, 0.3173, 0.5126], ["Zr", 0.9737, 0.5821, 0.9075], ["O", 0.5895, 0.936, 0.5454], ["Dy", 0.5306, 0.5243, 0.7175], ["Zr", 0.987, 0.8411, 0.6665], ["Zr", 0.4362, 0.5108, 0.152], ["O", 0.8888, 0.3501, 0.5824], ["O", 0.6856, 0.7338, 0.1938], ["O", 0.2061, 0.0606, 0.7979], ["O", 0.8518, 0.7029, 0.0268], ["Zr", 0.6977, 0.596, 0.026], ["O", 0.0881, 0.9733, 0.5642], ["O", 0.0164, 0.0933, 0.0218], ["Zr", 0.8745, 0.1363, 0.1212], ["O", 0.6005, 0.4327, 0.0729], ["O", 0.3626, 0.7877, 0.9401], ["O", 0.2802, 0.5616, 0.0603], ["O", 0.4786, 0.4467, 0.5281], ["Dy", 0.9174, 0.5641, 0.5576], ["O", 0.8081, 0.4827, 0.928], ["O", 0.049, 0.7106, 0.5617], ["O", 0.4211, 0.9307, 0.7275], ["O", 0.6579, 0.9237, 0.7734], ["O", 0.7166, 0.1561, 0.6571], ["O", 0.8073, 0.5229, 0.1812], ["O", 0.8797, 0.3094, 0.161], ["Zr", 0.4748, 0.2815, 0.8815], ["O", 0.966, 0.0731, 0.2544], ["O", 0.3545, 0.382, 0.2716], ["O", 0.4277, 0.6995, 0.7152], ["O", 0.3087, 0.7179, 0.4915], ["O", 0.4959, 0.1621, 0.5248], ["O", 0.9463, 0.1654, 0.4635]]}, "structure_after_r2scan": {"lattice_angstrom": [[11.065, -0.25, 0.276], [-0.25, 11.22, 0.335], [0.276, 0.335, 11.222]], "sites_fractional": [["O", 0.8792, 0.2142, 0.8231], ["Zr", 0.6824, 0.3378, 0.2219], ["Zr", 0.1137, 0.9946, 0.1502], ["O", 0.8379, 0.7211, 0.6228], ["Zr", 0.597, 0.0591, 0.0358], ["O", 0.4113, 0.184, 0.741], ["O", 0.1596, 0.7954, 0.7463], ["Zr", 0.9706, 0.8367, 0.9644], ["O", 0.371, 0.3593, 0.0384], ["O", 0.4642, 0.8574, 0.3771], ["Zr", 0.8048, 0.3782, 0.7561], ["O", 0.5087, 0.2251, 0.2894], ["O", 0.1566, 0.9044, 0.9929], ["O", 0.9367, 0.5054, 0.7361], ["Zr", 0.365, 0.226, 0.1701], ["Zr", 0.4641, 0.8079, 0.5728], ["O", 0.339, 0.0375, 0.4177], ["O", 0.563, 0.8812, 0.0249], ["Zr", 0.2621, 0.8837, 0.3862], ["O", 0.8552, 0.8647, 0.3626], ["O", 0.1527, 0.5465, 0.8246], ["Zr", 0.7509, 0.8089, 0.5068], ["O", 0.4419, 0.1515, 0.0221], ["O", 0.2639, 0.2738, 0.4846], ["O", 0.3738, 0.674, 0.2229], ["O", 0.6188, 0.3692, 0.8117], ["O", 0.9508, 0.8728, 0.1358], ["O", 0.7803, 0.0246, 0.9885], ["O", 0.1233, 0.4786, 0.563], ["O", 0.5379, 0.9998, 0.2075], ["Zr", 0.5442, 0.7714, 0.8857], ["Zr", 0.7866, 0.0476, 0.8054], ["Zr", 0.7954, 0.2212, 0.4901], ["O", 0.6053, 0.1249, 0.8533], ["O", 0.6893, 0.1909, 0.1154], ["O", 0.7992, 0.639, 0.4101], ["O", 0.543, 0.6548, 0.0594], ["Zr", 0.2664, 0.8926, 0.8287], ["O", 1.0, 0.6367, 0.238], ["Zr", 0.9682, 0.4643, 0.204], ["O", 0.0077, 0.4129, 0.3667], ["O", 0.7149, 0.3611, 0.4042], ["O", 0.0789, 0.6954, 0.0004], ["O", 0.5923, 0.6874, 0.5367], ["O", 0.9505, 0.9678, 0.8123], ["Zr", 0.9763, 0.9975, 0.4199], ["Dy", 0.2071, 0.624, 0.6462], ["O", 0.0981, 0.9113, 0.3201], ["O", 0.18, 0.2744, 0.8975], ["Zr", 0.236, 0.7334, 0.0867], ["Zr", 0.4317, 0.3303, 0.4288], ["O", 0.5444, 0.4725, 0.3105], ["Zr", 0.6478, 0.5296, 0.4461], ["Zr", 0.068, 0.1601, 0.8328], ["O", 0.8681, 0.9444, 0.5748], ["Zr", 0.5396, 0.0465, 0.3809], ["O", 0.2742, 0.8753, 0.1942], ["O", 0.7153, 0.1152, 0.3736], ["Zr", 0.5443, 0.0768, 0.6845], ["Zr", 0.2299, 0.4366, 0.9406], ["O", 0.9351, 0.7312, 0.8259], ["O", 0.3853, 0.4366, 0.8162], ["O", 0.0992, 0.2049, 0.6568], ["O", 0.7205, 0.485, 0.6126], ["Zr", 0.5133, 0.8053, 0.1996], ["Zr", 0.8522, 0.7325, 0.2323], ["O", 0.2139, 0.1364, 0.19], ["O", 0.0532, 0.4512, 0.037], ["Dy", 0.2622, 0.1036, 0.5998], ["O", 0.6442, 0.6335, 0.853], ["Zr", 0.0827, 0.3209, 0.51], ["Zr", 0.9824, 0.5674, 0.8969], ["O", 0.5993, 0.9423, 0.537], ["Dy", 0.5447, 0.5316, 0.7157], ["Zr", 0.988, 0.8285, 0.6647], ["Zr", 0.4287, 0.5126, 0.1578], ["O", 0.8964, 0.3421, 0.5889], ["O", 0.6633, 0.7482, 0.2539], ["O", 0.1988, 0.0472, 0.7921], ["O", 0.8292, 0.7047, 0.0415], ["Zr", 0.7033, 0.5673, 0.0209], ["O", 0.1174, 0.9608, 0.5381], ["O", 0.0204, 0.1015, 0.0152], ["Zr", 0.8725, 0.141, 0.1142], ["O", 0.5893, 0.4238, 0.0911], ["O", 0.3578, 0.7883, 0.9506], ["O", 0.28, 0.562, 0.0622], ["O", 0.4851, 0.4545, 0.5408], ["Dy", 0.9299, 0.5556, 0.5404], ["O", 0.818, 0.4637, 0.9291], ["O", 0.059, 0.7065, 0.5629], ["O", 0.3955, 0.9485, 0.6841], ["O", 0.6394, 0.9138, 0.7824], ["O", 0.7241, 0.1437, 0.6483], ["O", 0.7866, 0.5122, 0.1898], ["O", 0.8674, 0.3008, 0.189], ["Zr", 0.4645, 0.2804, 0.8738], ["O", 0.9615, 0.0721, 0.2433], ["O", 0.3384, 0.3761, 0.2683], ["O", 0.4422, 0.71, 0.7359], ["O", 0.3019, 0.7591, 0.5192], ["O", 0.4982, 0.1697, 0.5226], ["O", 0.9645, 0.1726, 0.4526]]}, "run_times": ["r²SCAN and HSE06 on the channel's crystal in our DFT code (8 atoms): 8 s on 16 vCPUs (Intel Xeon).", "melt, quench and vibrations of the glass with PET-MAD, 6 runs (103 atoms): 957 to 1,817 s each on 4 vCPUs (AMD EPYC, Intel Xeon).", "r²SCAN relaxation of the glass in our DFT code, 6 runs (103 atoms): 109 to 394 s each on 16 vCPUs (AMD EPYC, Intel Xeon).", "levels of the glass in our DFT code, once with HSE06 and twice with dielectric-dependent PBE0, 6 runs (103 atoms): 258 to 409 s each on 16 vCPUs (AMD EPYC, Intel Xeon).", "melt and quench of the insulator on the channel with PET-MAD, 10 runs (283 atoms): 1,146 to 1,542 s each on 16 vCPUs (AMD EPYC).", "r²SCAN relaxation of the stack in our DFT code, 10 runs (379 atoms): 193 to 1,032 s each on 16 vCPUs (AMD EPYC, Intel Xeon)."]}